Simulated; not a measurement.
{"molecule": "AgCl(CO)", "what": "The cross section and rate for the ionisation of carbonylchlorosilver by electrons, with its polarisability, in the gas", "formula": "CAgClO", "ligands": {"CO": "carbonyl"}, "about": "Each species is calculated as one molecule in vacuum, in its lowest form found. Molecules are chosen to fill series, and some have never been made.", "series": ["The ions of MCl(CO), in the gas", "The ions of AgClL (L neutral), in the gas"], "method": {"structure": "The lowest form found of the neutral, a singlet, from starts that the learned potential OrbMol-v2 proposed. It was relaxed in ωB97X-D3(BJ), in PySCF.", "cross_section": "The binary-encounter-Bethe (BEB) model of Kim and Rudd (Phys. Rev. A 50, 3954), a formula with no fitted constant, on the binding and kinetic energies of Hartree–Fock orbitals from PySCF 2.15.1. Those are in def2-TZVP. The level with the largest share (95%) of the orbital that ωB97X-D3(BJ)'s ion lacks is moved to ωB97M-V's vertical ionisation energy, as is any that lies above that, and the others keep Hartree–Fock's energies, which are often too deep. The rates depend strongly on those levels, so they're rougher than the peak. It's the total over all the ions that a collision gives, but leaves out excitation followed by autoionisation. Orbitals of like energies are listed together. Atoms beyond Ne have that basis uncontracted, and SBKJC core potentials, after Huo and Kim (Chem. Phys. Lett. 319, 576). Ionisation from those cores is left out.", "on_G₀W₀'s_levels": "The same sum, on ωB97X-D3(BJ)'s orbitals in that basis, with their binding energies from PySCF's G₀W₀ (density-fitted, by analytic continuation), and with no level moved. Each estimates a band of the photoelectron spectrum, without spin–orbit coupling, though beyond about 20 eV a real band often breaks up into satellites. Levels that DFT puts deeper than 40 eV only keep DFT's energies, and are marked so. A level's make-up is Löwdin's, in the free atoms' orbitals.", "dipole_and_polarisability": "ωB97M-V without its VV10 term, in PySCF, with all electrons in x2c-TZVPPall and diffuse functions. The polarisability is the electronic part alone, from the dipole in small static fields."}, "checks_against_measurements": ["On 1 measured peak cross section of a transition metal's compound, BEB on Hartree–Fock's levels is off by 0.30 Å² (2.0%), but that is too few to judge. BEB on G₀W₀'s levels is off by 9.7%.", "The rates, and the cross sections away from the peak, aren't checked.", "On 23 measured first photoelectron bands of transition metals' compounds (mostly closed shells), G₀W₀ is off by a mean of 0.25 eV (2.6%) and at most 0.7 eV, which passes the limit of 5% that was set beforehand. Their deeper levels aren't checked.", "On 16 measured polarisabilities (of hydrides, halides, three metallocenes and OsO4), ωB97M-V is off by a mean of 0.31 Å³ (3.6%), which passes the limit of 6% that was set beforehand, as do its trends. It had no case like this one, so this counts as unchecked."], "vertical_ionisation_energy_eV": {"ωB97M-V": 9.93, "PBE0-D3(BJ)": 9.92, "r²SCAN-D4": 9.99, "B2GP-PLYP-D3(BJ)": 9.92, "CCSD(T)": 9.94}, "Hartree–Fock_orbitals_[binding_eV,kinetic_eV,electrons]": [[10.4, 26.0, 4, "moved to the ionisation energy"], [10.8, 33.0, 2], [14.3, 69.1, 2], [15.5, 91.0, 8], [19.5, 54.0, 4], [20.0, 53.8, 2], [23.9, 70.7, 2], [27.0, 15.6, 2], [43.4, 78.9, 2], [76.0, 75.7, 6], [117.8, 50.7, 2], [311.6, 436.2, 2], [564.3, 794.4, 2]], "BEB_cross_section_Å²": {"10 eV": 0.0211, "12 eV": 0.769, "15 eV": 1.97, "20 eV": 4.04, "30 eV": 7.22, "50 eV": 9.96, "70 eV": 10.7, "100 eV": 10.6, "200 eV": 8.76, "500 eV": 5.38, "1000 eV": 3.33}, "its_peak": {"eV": 80, "Å²": 10.7}, "BEB_rate_coefficient_for_Maxwellian_electrons_m³_per_s": {"kT = 2 eV": {"value": 3.5e-16, "with_the_methods'_highest_and_lowest_ionisation_energies": [3.4e-16, 3.5e-16]}, "kT = 3 eV": {"value": 2.6e-15, "with_the_methods'_highest_and_lowest_ionisation_energies": [2.5e-15, 2.6e-15]}, "kT = 5 eV": {"value": 1.5e-14, "with_the_methods'_highest_and_lowest_ionisation_energies": [1.5e-14, 1.6e-14]}, "kT = 10 eV": {"value": 7.5e-14, "with_the_methods'_highest_and_lowest_ionisation_energies": [7.5e-14, 7.5e-14]}}, "on_G₀W₀'s_levels": {"G₀W₀_levels_[binding_eV,kinetic_eV,electrons,make-up]": [[10.0, 27.8, 4, "93% Cl 3p"], [10.5, 36.6, 2, "63% Cl 3p"], [12.8, 64.8, 2, "50% Ag 4d, 24% Cl 3p"], [13.3, 93.4, 4, "100% Ag 4d"], [13.6, 85.1, 4, "90% Ag 4d"], [17.9, 54.9, 2, "24% C 2p, 23% C 2s"], [18.5, 55.1, 4, "67% O 2p, 29% C 2p"], [21.3, 69.9, 2, "52% O 2p, 20% C 2s"], [23.0, 15.8, 2, "92% Cl 3s"], [37.6, 80.1, 2, "57% O 2s"], [66.6, 76.3, 6, "100% Ag 4p", "DFT's"], [104.5, 51.6, 2, "99% Ag 4s", "DFT's"], [285.0, 435.4, 2, "99% C 1s", "DFT's"], [527.6, 793.7, 2, "100% O 1s", "DFT's"]], "BEB_cross_section_Å²": {"10 eV": 0.00493, "12 eV": 0.76, "15 eV": 2.21, "20 eV": 4.62, "30 eV": 8.21, "50 eV": 11.2, "70 eV": 11.9, "100 eV": 11.8, "200 eV": 9.73, "500 eV": 5.95, "1000 eV": 3.67}, "its_peak": {"eV": 80, "Å²": 12.0}, "BEB_rate_coefficient_for_Maxwellian_electrons_m³_per_s": {"kT = 2 eV": 3.7e-16, "kT = 3 eV": 2.8e-15, "kT = 5 eV": 1.7e-14, "kT = 10 eV": 8.5e-14}, "agreement": "Its first level, at 9.98 eV, is within 1% of ωB97M-V's vertical ionisation energy without its spin–orbit shift. Its peak is 12% above that on Hartree–Fock's levels, and its rate at kT = 3 eV is 9% above theirs."}, "in_ωB97M-V": {"dipole_moment_D": 6.28, "mean_polarisability_Å³": 8.47}, "atoms_in_ωB97X-D3(BJ)_Å": "Ag 0.000 0.000 0.000; Cl -1.791 0.668 1.216; C 1.599 -0.589 -1.082; O 2.489 -0.913 -1.682", "run_times": ["ωB97X-D3(BJ) relaxations of a neutral species, with its vibrations, and its single points in four functionals and with spin–orbit coupling, and its ions at that structure, its Hartree–Fock orbitals and its dipole in small fields, in PySCF (4 atoms): 214 s on 4 vCPUs (AMD EPYC).", "ωB97X-D3(BJ) single points of a neutral and its cation, with the neutral's Hartree–Fock orbitals and G0W0 levels, in PySCF (4 atoms): 37 s on 4 vCPUs (AMD EPYC)."]}